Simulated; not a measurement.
{"formula": "SrAg9Zn3", "space_group": "C2/m", "property": "Bader charges", "method": {"name": "r²SCAN, with Bader's analysis of the density", "program": "our DFT code", "known_error": "In our tests on over 100 crystals, our DFT code's and VASP's mean charges of an element differed by 0.01 e in the median, and by about 0.3 e at most, in perchlorates, where our DFT code's match a calculation with all the electrons."}, "notes": ["Sites are numbered by element in the order of the structure's list, and are given only where an element's atoms differ by 0.05 e or more.", "A Bader charge is not an oxidation state: in a salt it's usually smaller, and in an alloy it also counts how the atoms share the space.", "Our own script averages the atoms' charges, and gives any maximum of the density on a bond between two like atoms of a non-metal or metalloid to those atoms.", "Electrons between the atoms, as in an electride, count as an atom's unless the density has a maximum there."], "values": {"mean_charges_e": {"Sr": 1.42, "Ag": -0.22, "Zn": 0.18}, "charges_of_unlike_sites_e": {"Ag1": -0.23, "Ag2": -0.28, "Ag3": -0.15, "Zn1": 0.22, "Zn2": 0.16}, "mean_basin_volumes_Å3": {"Sr": 18.6, "Ag": 19.4, "Zn": 14.4}}, "structure": {"cell": {"a": 5.267, "b": 13.549, "c": 7.034, "beta": 109.4}, "sites": [["Sr", "2a", 0, 0, 0], ["Ag", "2c", 0, 0, 0.5], ["Ag", "8j", 0.0946, 0.3874, 0.2207], ["Ag", "8j", 0.1552, 0.1792, 0.3471], ["Zn", "2d", 0, 0.5, 0.5], ["Zn", "4e", 0.25, 0.25, 0]], "relaxed_in": "r²SCAN", "starting_structure": "a calculated one from the Alexandria database"}, "ground_state": {"method": "r²SCAN", "program": "our DFT code", "energy_above_hull_meV_per_atom": 0, "magnetic_order": "none"}, "run_times": {"this_property": ["Our DFT code, r²SCAN single point with Bader charges (13 atoms, 420 k-points): 20 s on 16 vCPUs (AMD EPYC)."]}}